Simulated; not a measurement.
{"formula": "C17H19MnO2", "space_group": "P-1", "property": "refractive index and optical absorption", "method": {"name": "r²SCAN+rVV10 by independent particles, moved to HSE06's gap, without excitons, local fields, phonons or spin–orbit coupling", "program": "dft", "known_error": "In our tests on three crystals of molecules or rare-gas atoms the refractive index was 6 to 9% too high, partly because their relaxed cells are denser than the measured ones."}, "notes": ["The onsets rest on HSE06's gap, which is too narrow in such crystals, and leave out excitons, which lower a real edge and so take back much of that error, or reverse it. In our two tests, that gap lay 0.3 and 0.4 eV above the measured edge of absorption.", "Coordinates of k are in the reciprocal axes of the conventional cell.", "The remaining notes are on the crystal's structure and ground state.", "In a crystal of molecules, the gap in r²SCAN+rVV10 was typically 35 to 45% narrower than by G₀W₀ in our tests."], "caution": "Some of these results are doubtful; see the notes after them.", "structure": {"cell": {"a": 6.644, "b": 9.38, "c": 12.054, "alpha": 104.13, "beta": 102.88, "gamma": 104.85}, "sites": [["Mn", "2i", 0.1014, 0.1086, 0.2874], ["H", "2i", -0.0122, 0.3098, 0.054], ["H", "2i", 0.0191, 0.614, 0.7354], ["H", "2i", 0.0395, 0.2007, 0.8814], ["H", "2i", 0.027, 0.5105, 0.1102], ["H", "2i", 0.0996, 0.176, 0.665], ["H", "2i", 0.2081, 0.6601, 0.3254], ["H", "2i", 0.2302, 0.4832, 0.6911], ["H", "2i", 0.2654, 0.0307, 0.5018], ["H", "2i", 0.2963, 0.4636, 0.0004], ["H", "2i", 0.314, 0.5731, 0.4279], ["H", "2i", 0.3207, 0.2202, 0.0449], ["H", "2i", 0.3637, 0.9864, 0.1513], ["H", "2i", 0.3581, 0.5103, 0.5815], ["H", "2i", 0.3701, 0.351, 0.8377], ["H", "2i", 0.4009, 0.7095, 0.1681], ["H", "2i", 0.3862, 0.2712, 0.6266], ["H", "2i", 0.417, 0.6408, 0.9089], ["H", "2i", 0.4478, 0.8672, 0.6094], ["H", "2i", 0.4592, 0.7555, 0.7513], ["C", "2i", 0.0062, 0.2121, 0.3946], ["C", "2i", 0.0456, 0.885, 0.3181], ["C", "2i", 0.0783, 0.8721, 0.2042], ["C", "2i", 0.1025, 0.4207, 0.1181], ["C", "2i", 0.1386, 0.413, 0.2473], ["C", "2i", 0.1355, 0.9138, 0.8239], ["C", "2i", 0.2402, 0.2889, 0.2601], ["C", "2i", 0.2385, 0.9948, 0.406], ["C", "2i", 0.289, 0.574, 0.3354], ["C", "2i", 0.2923, 0.9713, 0.2216], ["C", "2i", 0.3218, 0.4599, 0.0925], ["C", "2i", 0.3913, 0.0474, 0.3469], ["C", "2i", 0.3889, 0.5087, 0.6741], ["C", "2i", 0.4243, 0.3349, 0.1082], ["C", "2i", 0.46, 0.3298, 0.2383], ["C", "2i", 0.4725, 0.6195, 0.1805], ["C", "2i", 0.5074, 0.6151, 0.3095], ["O", "2i", 0.0614, 0.7203, 0.5365], ["O", "2i", 0.2907, 0.9274, 0.8982]], "relaxed_in": "r²SCAN+rVV10", "starting_structure": "a measured one from the Crystallography Open Database"}, "values": {"refractive_index_at_long_wavelengths": 1.78, "electronic_permittivity": 3.18, "refractive_index_at_589_nm": 1.82, "refractive_index_at_589_nm_by_polarisation": {"at 43° from c": 1.78, "at 21° from a": 1.81, "at 11° from b": 1.87}, "birefringence_at_long_wavelengths": 0.064, "birefringence_at_589_nm": 0.085, "abbe_number": 28, "onset_of_direct_absorption_at_1_per_μm_eV": 4.14, "onset_above_band_gap_eV": 0.05, "onset_of_direct_absorption_at_10_per_μm_eV": 4.61, "direct_absorption_at_589_nm_per_μm": 0, "efficiency_of_an_ideal_solar_cell_0.5_μm_thick_by_direct_absorption_percent": 0.0}, "ground_state": {"method": "r²SCAN+rVV10", "program": "dft", "energy_above_hull_meV_per_atom": 194, "magnetic_order": "none"}, "notes_on_the_results": {"notes": ["Every transition is moved up by 1.30 eV, which makes the least direct gap 4.10 eV, as in HSE06. That is also its band gap, to within 0.02 eV.", "The transition across r²SCAN+rVV10's least direct gap, at the zone-boundary point k = (0.5, 0, −0.5), is weak: its Kane energy 2|p|²/m is 0.02 eV, as a mean over polarisations. That is summed over the 2 transitions within about 0.03 eV of the lowest. The first transition at that point whose mean Kane energy is 1 eV or more lies 2.11 eV higher.", "Some polarisation reaches 1 per μm at 4.11 eV, but from 4.25 to 4.57 eV none does, and only at 5.21 eV do they all. The first polarisation lies nearly perpendicular to the ab plane and the last at 32° from b, 84° apart. In between, the strongest absorption falls back to 0.00 per μm, at 4.39 eV.", "Up to 11 eV, the mean ε₂, smoothed by 0.1 eV, has 8 peaks, of which the lowest in energy and the most prominent are 3.9 at 4.7 eV, 3.1 at 6.3 eV, 4.0 at 7.4 eV and 2.2 at 8.3 eV.", "A weaker band lies below the main absorption, and the onset at 1 per μm may be either's."]}, "run_times": {"this_property": ["HSE06 single point with band energies (78 atoms, 18 k-points, bands at 7 k-points): 47 s on 32 vCPUs (AMD EPYC).", "r²SCAN+rVV10 single point with independent-particle optics (78 atoms, 36 k-points, 18-point k-mesh for the optics, 297 bands, k·p interpolation between the k-points): 69 s on 16 vCPUs (AMD EPYC).", "r²SCAN+rVV10 single point with independent-particle optics (78 atoms, 36 k-points, 1 k-point for the optics, 115 empty bands): 48 s on 16 vCPUs (AMD EPYC).", "Together these used 56 vCPU-minutes."]}}